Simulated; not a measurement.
{"formula": "FeCoAs", "space_group": "P-62m", "property": "magnetocrystalline anisotropy and orbital moments", "method": {"name": "r²SCAN with spin–orbit coupling, in the projected form, by second variation, summed by tetrahedra, without the spins' canting", "program": "dft", "known_error": "On 20 ferromagnetic metals in our tests, given their measured structures and orders, it had the measured easy direction for 16 and the anisotropy constant within a factor of two for 10, but another order can reverse its sign. r²SCAN has no unique form for spins that can tilt. On 60 random magnets with small cells, in the DFT code but with smearing, older PAW data and coarser k-meshes, the spin–orbit part in its multicollinear form, which we trust less, differed from the projected form's by a median of 21%, and had the other sign for 6."}, "notes": ["The anisotropy is for 0 K, and includes the dipolar energy. We haven't tested the orbital moments against measurements.", "The remaining notes are on the crystal's structure and ground state.", "r²SCAN puts the magnetic metals Cr, Fe and Co too low in energy beside many of their compounds, so one that has been made can seem unstable, most of all where that element is among its competing phases.", "r²SCAN can give a metal moments that are too large, or that the real one lacks, and can choose the wrong order."], "values": {"anisotropy_constant_MJ_per_m3": -0.063, "anisotropy_energy_meV_per_magnetic_atom": -0.015, "easy_plane_at_right_angles_to": "c", "direction_is_clear_of_the_k_point_error": true, "orbital_moments_μB": {"spins along c": {"Fe": 0.05}, "spins along a": {"Fe": 0.055}}}, "structure": {"cell": {"a": 6.005, "c": 3.59}, "sites": [["Fe", "3f", 0.4055, 0, 0], ["Co", "3g", 0.7469, 0, 0.5], ["As", "1a", 0, 0, 0], ["As", "2d", "1/3", "2/3", 0.5]], "relaxed_in": "r²SCAN", "starting_structure": "a calculated one from the Open Quantum Materials Database"}, "ground_state": {"method": "r²SCAN", "program": "dft", "energy_above_hull_meV_per_atom": 201, "magnetic_order": "antiferromagnetic"}, "notes_on_the_results": {"notes": ["In the calculated order, spins are parallel out to 3.16 Å, and opposed in all of the Fe–Fe pairs at 3.59 Å and in none at 4.22 Å. The real crystal's pattern can be another.", "Spin–orbit coupling is added to the collinear state by second variation. In r²SCAN the spin moments within atomic spheres are Fe ±2.82 μB.", "The spins lie in the plane at right angles to c. Along c they cost 0.0148 meV per magnetic atom more, so K = −0.063 MJ/m³, to within about 0.013 from the k-points and how they are summed.", "In meV per magnetic atom, the energy along a less that along c is made of +0.073 from spin–orbit coupling in second variation with smearing, −0.004 from removing the smearing and −0.083 from the dipolar fields between the atoms (without a sample's shape). Half the change in each element's spin–orbit energy is Fe +0.059, Co +0.059, As −0.044. That splits what two elements cause together equally between them, and would add up to the first part if second order were exact.", "Orbital moments are means over a site's atoms, projected on orthogonalised (Löwdin) atomic orbitals, in second variation, and positive where parallel to the atom's spin.", "The dipolar part is summed over the spin density of the run without spin–orbit coupling. It leaves out each atom's field on itself, taking an atom to be all the points that lie nearest to it. With touching spheres as the atoms, it would be −0.082 meV per magnetic atom, in place of −0.083.", "In its projected form, r²SCAN sees the spin density only along the direction that is being tested, so a tilt of the spins away from that direction has no exchange field. Symmetry lets the spins cant when they lie along some of these directions. The projected form leaves out the energy of that canting, which can exceed the whole anisotropy, and reverse its sign.", "The finest k-mesh has 1,728 points. The directions' energies are summed on it by tetrahedra, which have no smearing but converge more slowly with the k-mesh. The density, the spin and orbital moments and the elements' shares have a Gaussian smearing of 0.1 eV. The PAW data and the cutoff, of 561 eV, are the defaults of the DFT code."]}, "run_times": {"this_property": ["r²SCAN single point (18 atoms, 6×6×6 k-mesh, spin-polarised): 36 s on 8 vCPUs (Intel Xeon).", "NumPy and SciPy, dipolar sum over the spin density: 9 s on 8 vCPUs (Intel Xeon).", "r²SCAN single point with force-theorem magnetic anisotropy, continued from the converged state (18 atoms, 6×6×6 k-mesh, 12×12×12 k-mesh for the non-self-consistent bands, spin-polarised): 5.9 min on 8 vCPUs (Intel Xeon).", "Together these used 53 vCPU-minutes."]}}